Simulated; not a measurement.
{"formula": "Na6RhF12", "space_group": "P-1", "property": "relaxed structure and formation energy", "method": {"name": "r²SCAN", "program": "dft", "known_error": "On oxides and halides in our tests, it missed measured formation enthalpies by 0.07 eV per atom and volumes by 1% on average. Its competing phases and elements may have used any of our builds. Put on one zero, their energies agreed within 0.13 meV per atom in nine of ten, but about one magnetic run in fifty ended in another state."}, "notes": ["A learned potential took the relaxation's first steps, and DFT finished it. No distortion of lower symmetry was looked for, except any that an order of spins or orbitals brings, so the crystal may be unstable against one.", "The hull is built from a list of measured and predicted phases of these elements, in the same method. Most of those were relaxed by a learned potential and then loosely by DFT, which in a few left the potential's cell as it was.", "In our tests the cohesive energies of 22 transition metals missed by 0.4 eV per atom on average, and a compound carries its elements' errors in proportion.", "A label such as Na1 counts that element's sites, in the structure's order.", "The formation energy is relative to bcc Na, fcc Rh and F₂ molecules.", "Our list of phases has no other structure of this formula, so none was compared.", "The calculation leaves out spin–orbit coupling, which is strong on Rh, and can change or remove the moments, and with them the order and any gap.", "r²SCAN can choose the wrong magnetic order, or give one to a crystal that really has none."], "caution": "Some of these results are doubtful; see the notes after them.", "values": {"formation_energy_eV_per_atom": -2.351, "energy_above_hull_meV_per_atom": 47, "cohesive_energy_eV_per_atom": 3.53, "band_gap_eV": 0.18, "gap_is_direct": true, "least_direct_gap_eV": 0.18, "density_g_per_cm3": 2.97, "volume_Å3_per_atom": 13.8, "magnetic_order": "ferromagnetic", "kind_of_order_is_decided_in_this_method": false, "net_moment_μB_per_formula_unit": 3.0, "dimensions_of_bonding": 3, "is_polar": false, "nearest_neighbours_Å": {"Rh–F": 1.84, "F–F": 2.04, "Na–F": 2.17}, "neighbours": {"Na1": "7 F (6 at 2.17 to 2.51 and 1 at 2.87 Å)", "Na2": "6 F (5 at 2.19 to 2.37 and 1 at 2.87 Å) [1 more F at 3.13 Å]", "Na3": "7 F at 2.17 to 2.65 Å", "Rh": "6 F (2 at 1.84 and 4 at 1.90 Å) [RhF₆ octahedron]", "F1": "1 Rh at 1.90 Å and 3 Na (1 at 2.51, 1 at 2.58 and 1 at 2.87 Å)", "F2": "1 Rh at 1.90 Å and 3 Na (1 at 2.37, 1 at 2.45 and 1 at 2.87 Å)", "F3": "1 F at 2.04 Å and 4 Na at 2.27 to 2.37 Å", "F4": "1 Rh at 1.84 Å and 2 Na at 2.59 and 2.65 Å", "F5 and F6": "4 Na at 2.17 to 2.24 Å"}, "shortest_distances_of_other_pairs_Å": {"Na–Na": 3.2, "Na–Rh": 3.58}, "lowest_mixture_of_other_formulas": [{"formula": "NaF", "space_group": "Fm-3m", "share_of_atoms": 0.526, "formation_energy_eV_per_atom": -2.951, "structure_is_from": "the Materials Project"}, {"formula": "NaRhF6", "space_group": "R-3", "share_of_atoms": 0.421, "formation_energy_eV_per_atom": -2.001, "structure_is_by_analogy": true}, {"formula": "F2", "space_group": "C2/c", "share_of_atoms": 0.053, "formation_energy_eV_per_atom": -0.048, "structure_is_from": "the Materials Project"}], "energy_above_that_mixture_meV_per_atom": 47}, "structure": {"cell": {"a": 6.249, "b": 6.482, "c": 6.783, "alpha": 97.74, "beta": 104.57, "gamma": 93.64}, "sites": [["Na", "2i", 0.1912, 0.6113, 0.3256], ["Na", "2i", 0.3237, 0.135, 0.5792], ["Na", "2i", 0.3848, 0.6644, 0.8518], ["Rh", "1a", 0, 0, 0], ["F", "2i", 0.002, 0.7081, 0.9221], ["F", "2i", 0.0627, 0.9554, 0.2799], ["F", "2i", 0.1306, 0.4337, 0.5818], ["F", "2i", 0.2977, 0.0349, 0.012], ["F", "2i", 0.4225, 0.818, 0.5954], ["F", "2i", 0.4604, 0.6312, 0.1782]], "relaxed_in": "r²SCAN", "before_relaxation": {"source": "a calculated one from the Alexandria database", "space_group": "R-3", "cell": {"a": 10.143, "c": 9.612}, "sites": [["Na", "18f", 0.0213, 0.2347, 0.6332], ["Rh", "3a", 0, 0, 0], ["F", "18f", 0.0169, 0.2243, 0.3949], ["F", "18f", 0.0257, 0.1667, 0.8872]]}}, "notes_on_the_results": {"notes": ["The crystal's relaxation began in space group R-3 with 19 atoms in the primitive cell, and didn't keep that symmetry.", "Through its 7 F, Na1 shares edges with 8 Na and 1 Rh, and corners with 2 Na and 1 Rh. Through its 6 F, Na2 shares edges with 6 Na, and corners with 4 Na (Na–F–Na 108 to 138°) and 2 Rh. Through its 7 F, Na3 shares edges with 6 Na and 1 Rh, and corners with 4 Na and 1 Rh. Through its 6 F, Rh shares edges with 4 Na, and corners with 8 Na.", "The magnetic order is undecided, since the orders that were compared may have ended in different structures or states.", "The band gap is direct, at Γ. Both edges of the gap belong to the minority spin. The conduction bands are as low at the zone-boundary point k = (0, 0.5, 0), to within 0.01 eV. Here k is in the reciprocal axes of the conventional cell.", "Without a U, the gap in r²SCAN of a compound with moments on an open d shell can be several times too narrow."]}, "run_times": {"relaxation_and_ground_state": ["The learned potential PET-MAD, first guess at the structure, which DFT may not use (19 atoms): 17 s on 4 vCPUs (Intel Xeon).", "r²SCAN single point, 2 runs (19 atoms): 16 s (5×5×5 k-mesh, light settings) and 35 s (54 k-points, spin-polarised) on 4 vCPUs (Intel Xeon).", "r²SCAN single point, 23 runs (spin-polarised): from 7 s (19 atoms, 128 k-points, light settings) to 7.0 min (76 atoms, 128 k-points) on 16 vCPUs, summing to 28 min.", "r²SCAN relaxation, 11 runs (spin-polarised): from 30 s (19 atoms, 160 k-points, 9 steps) to 18 min (76 atoms, 48 k-points, 16 steps) on 16 vCPUs, summing to 49 min.", "r²SCAN single point with band energies, 2 runs (19 atoms, 144 k-points, spin-polarised): 43 s (bands at 105 k-points) and 1.8 min (bands at 292 k-points) on 16 vCPUs.", "Together these used 21 vCPU-hours."]}}